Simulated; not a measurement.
{"formula": "BiOBr", "space_group": "P4/nmm", "property": "the gap in a hybrid whose exact exchange follows the crystal's screening at every distance", "method": {"name": "a range-separated dielectric-dependent hybrid, starting from the crystal as relaxed in r²SCAN+rVV10", "program": "dft", "run_in": "DD-RSH-CAM with spin–orbit coupling", "in_general": "DD-RSH-CAM (Chen et al., 2018, Phys. Rev. Materials 2, 073803) has full exact exchange at short range, and at long range a share 1/ε∞, by r²SCAN. Elements beyond Ni bring spin–orbit coupling, except beside some lanthanides. Zero-point motion is omitted. On 37 semiconductors without O or Cu, at measured cells, its mean error was 0.16 eV, and plain HSE06's 0.22. Many oxides' gaps are 0.5 to 1 eV too wide. The DFT code gives the permittivity, the screening and the levels. Our own scripts fit the range, and find the band edges, taking levels between the k-mesh's points from a like hybrid of shorter range."}, "structure": {"origin_choice": 2, "cell": {"a": 3.919, "c": 8.161}, "sites": [["Bi", "2c", 0.25, 0.25, 0.1525], ["O", "2a", 0.75, 0.25, 0], ["Br", "2c", 0.25, 0.25, 0.6576]], "relaxed_in": "r²SCAN+rVV10", "starting_structure": "a measured one from the Crystallography Open Database"}, "values": {"band_gap_by_DD-RSH-CAM_in_eV": 3.13, "excess_of_the_least_direct_gap_over_the_band_gap_by_DD-RSH-CAM_in_eV": 0.21, "electronic_permittivity_by_r²SCAN": 6.04, "inverse_range_of_the_screening_in_Å⁻¹": 1.27}, "notes_on_the_results": {"notes": ["The DFT code calculated the crystal as relaxed in r²SCAN+rVV10, with no atom moved, and made its orbitals self-consistent in the dielectric-dependent hybrid DD-RSH-CAM. Here its share of exact exchange falls from 100% at short range to 16.6% at long range, and the rest is PBE's. The share is half way down when two electrons are 0.38 Å apart.", "The share at long range is the inverse of the electronic permittivity, which by perturbation theory in r²SCAN is 6.04, the mean of the principal values 4.86, 6.63 and 6.63.", "The inverse range, μ = 1.27 Å⁻¹, is fitted to the screening, as calculated at 516 wavevectors in the random-phase approximation on r²SCAN's bands.", "Band gap in DD-RSH-CAM, with spin–orbit coupling: 3.13 eV, indirect, from a point near k = (0.4, 0, 0.5) to Z. The least direct gap is 3.33 eV, at Z. Without the coupling the band gap is 3.45 eV. Here k is in the reciprocal axes of the conventional cell."]}, "run_times": {"this_calculation": ["r²SCAN DFPT permittivity and Born charges with their ground state (6 atoms, 128 k-points, 128-point k-mesh for the field's response in a reduced basis): 60 s on 4 vCPUs (AMD EPYC).", "RPA@r²SCAN dielectric matrix at one q-point with its ground state (6 atoms, 4 k-points, 1,125 empty bands, 150 eV screening cutoff): 7 s on 16 vCPUs (AMD EPYC).", "DD-RSH-CAM single point (6 atoms, 64 k-points): 8 s on 16 vCPUs (AMD EPYC).", "DD-RSH-CAM's screened stand-in single point with band energies (6 atoms, 64 k-points, bands at 2 k-points): 12 s on 16 vCPUs (AMD EPYC).", "r²SCAN+SOC single point with band energies (6 atoms, 75 k-points, with a search for the band edges over many further k-points): 18 s on 16 vCPUs (AMD EPYC).", "DD-RSH-CAM+SOC single point (6 atoms, 64 k-points): 37 s on 16 vCPUs (AMD EPYC).", "DD-RSH-CAM's screened stand-in+SOC single point with band energies (6 atoms, 64 k-points, bands at 1 k-point): 46 s on 16 vCPUs (AMD EPYC).", "Together these used 38 vCPU-minutes."]}}